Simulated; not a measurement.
{"material": "P4/mmm TiAlN₂(001) [rock salt (100)] on P6₃/mmc Nb₂GaC(10-10)", "family": "joints between two conductors", "design": {"substrate": "Nb2GaC", "film": "TiAlN2", "fit": 1}, "method": "One abrupt interface between two stoichiometric slabs in vacuum, at 0 K, with the film strained to the substrate. Indices are on the axes of each space group's standard setting. Each crystal was relaxed beforehand in r²SCAN+rVV10 in VASP. The learned potential PET-MAD ranked its faces and endings, and with D3 chose the arrangement, and but for magnetic metals and some other magnets set the film's thinning and inner displacements and each slab's far face, which DFT holds as they are. r²SCAN+rVV10 in our DFT code (PAW, 480 eV, dipole correction) relaxed up to 6 Å on each side of the interface, and the same atoms of each slab alone, for up to three pairs of endings. The values are those of the pair with the highest work of separation less the cost of its two cuts, which is the potential's less what the bare slabs gain in DFT.", "check_against_measurements": {"summary": "The works were compared with published values for 30 pairs. The 6 pairs of solid elements, whose values rest on estimated surface energies, were 0.27 J/m² off (root mean square), but the 24 of a metal on a carbide, nitride or boride, mostly measured as liquid drops and then raised by 28% (the median by which the solid metals' calculated surface energies exceed their liquids' measured surface tensions), were 1.3 J/m² too high on average, and their differences hardly beat predicting none (1.15 against 1.26 J/m²). The work functions of 41 faces, nearly all of elements, were 0.31 eV off, and 0.11 eV too low on average. Works between other compounds, and the distance, are unchecked. About a fifth of the library was added after this comparison: most of its magnets, ordered alloys and semimetals, every crystal of over 24 atoms, and those with Pr, Nd or a noble gas.", "properties": {"work of separation": {"bar": "missed, with an error in a change of 1.18 J/m², against a bar of 0.45 and 1.44 for predicting no change", "least_change_taken_as_resolved": "1.45 J/m²"}, "contact potential": {"bar": "missed, with an error in a change of 0.41 eV, against a bar of 0.30 and 0.82 for predicting no change", "least_change_taken_as_resolved": "0.45 eV"}}}, "warnings": ["Under this face, TiAlN₂'s ordered cell has planes with unlike shares of Al and Ti, where a random alloy's are alike. So its bare levels and the values belong to this ordering and ending, and needn't be the alloy's.", "TiAlN₂ is a small ordered cell, which stands for a crystal whose mixed atoms are usually disordered.", "Nothing tests how far the two crystals would react in time, or whether this interface could be grown. Other faces, endings or oxygen contents can give very different values."], "caution": "Some of these results are doubtful; see the notes after them.", "substrate": {"formula": "Nb2GaC", "space_group": "P6_3/mmc", "lattice_lengths_A": [3.126, 3.126, 13.54], "face": "(10-10)", "cells_in_the_ending": 1, "outer_planes_before_relaxing": "Ga, Nb₂ at 0.9 Å, C₂ at 1.8 Å, Nb₂Ga at 2.7 Å", "on_the_relaxed_bare_face": "each element's outermost atom lies at a depth of 0.0 Å for Ga, 0.9 Å for Nb and 1.5 Å for C", "bare_work_function_eV": 4.13}, "film": {"formula": "TiAlN2", "space_group": "P4/mmm", "lattice_lengths_A": [2.923, 2.923, 4.207], "face": "(001)", "cells_in_the_ending": 1, "outer_planes_before_relaxing": "TiN, AlN at 2.1 Å", "on_the_relaxed_bare_face": "each element's outermost atom lies at a depth of 0.0 Å for N, 0.0 Å for Ti and 2.1 Å for Al", "note": "The lattice lengths are the unstrained crystal's, and the bare levels the strained film's.", "bare_work_function_eV": 1.65}, "fit": "10 cells of TiAlN₂(001) on 2 of Nb₂GaC(10-10), with [120] along [1-210], in 84.7 Å² and 200 atoms; the film is strained by +3.6% and −4.3% in the plane and +0.7% along its normal", "values": {"work_of_separation_J_per_m2": 1.86, "shortest_distance_across_A": 2.25, "contact_potential_eV": -2.48}, "standard_errors": {}, "definitions": {"work_of_separation_J_per_m2": "The energy to part the interface into two relaxed slabs, with the film still strained.", "shortest_distance_across_A": "The shortest distance between an atom of the substrate and one of the film.", "contact_potential_eV": "The film's work function less the substrate's, on the bare faces that join."}, "search": ["the learned potential PET-MAD, with D3's dispersion, relaxed 32 placings of 2 pairs of endings, and has a work of separation of 2.01 J/m² for this one", "Nb₂GaC ends, before relaxing and in one cell of its face, in Ga, Nb₂ at 0.9 Å, C₂ at 1.8 Å, Nb₂Ga at 2.7 Å", "TiAlN₂ ends, before relaxing and in one cell of its face, in TiN, AlN at 2.1 Å", "TiAlN₂'s indices are on its ordered cell's axes, and its (001) is the (100) face of its parent rock salt"], "other_endings": ["in the same DFT with TiAlN₂ ending in AlN, TiN at 2.1 Å, which ranks 0.61 J/m² behind: contact potential −1.57 eV and work of separation 1.26 J/m², with a bare work function of 2.57 eV for TiAlN₂ and Al–C nearest across (its joined cell's furthest atom, of Al, moved 1.39 Å; less sure, for a rearranged joined cell and the start of a reaction or of mixing)"], "bonding": "shortest distance across 2.25 Å (N–Nb, the film's atom first); contacts within 1.17 times their covalent radii and 0.7 Å of both atoms' shortest: N–Nb 4.7 per nm² at 2.25–2.56 Å, N–Ga 1.2 per nm² at 2.26 Å, Ti–C 4.7 per nm² at 2.43–2.46 Å, Ti–Nb 9.4 per nm² at 2.60–2.85 Å, Ti–Ga 7.1 per nm² at 2.76–2.87 Å", "structure": {"cell_A": [[6.252, 0.0, 0.0], [0.0, 13.54, 0.0], [0.0, 0.0, 40.32]], "symbols": "Ga Nb Nb C C Nb Nb Ga Nb Nb Ga C C Nb Nb Ga Nb Nb Ga C C Nb Nb Ga Nb Nb Ga C C Nb Nb Ga Nb Nb Ga C C Nb Nb Ga Ga Nb Nb C C Nb Nb Ga Nb Nb Ga C C Nb Nb Ga Nb Nb Ga C C Nb Nb Ga Nb Nb Ga C C Nb Nb Ga Nb Nb Ga C C Nb Nb Ga Al N Ti N Al N Ti N Al N Ti N Al N Ti N Al N Ti N Al N Ti N Al N Ti N Al N Ti N Al N Ti N Al N Ti N Al N Ti N Al N Ti N Al N Ti N Al N Ti N Al N Ti N Al N Ti N Al N Ti N Al N Ti N Al N Ti N Al N Ti N Al N Ti N Al N Ti N Al N Ti N Al N Ti N Al N Ti N Al N Ti N Al N Ti N Al N Ti N Al N Ti N Al N Ti N", "substrate_atoms": 80, "positions_from_the_learned_potential_A": [[3.13, 10.15, 7.27], [1.56, 8.02, 8.17], [1.56, 12.28, 8.17], [3.13, 0.09, 8.71], [3.13, 6.66, 8.71], [1.56, 5.59, 9.74], [1.56, 1.17, 9.73], [1.56, 10.15, 9.87], [0.0, 7.97, 10.66], [0.0, 12.34, 10.66], [0.0, 3.39, 10.6], [1.56, 0.05, 11.56], [1.56, 6.72, 11.56], [3.13, 5.53, 12.45], [3.13, 1.24, 12.45], [3.12, 10.15, 12.42], [1.56, 8.0, 13.33], [1.56, 12.31, 13.33], [1.56, 3.38, 13.33], [3.13, 0.0, 14.24], [3.13, 6.77, 14.24], [1.56, 5.54, 15.14], [1.56, 1.23, 15.14], [1.56, 10.16, 15.14], [6.24, 8.02, 16.0], [0.01, 12.29, 16.0], [0.0, 3.38, 15.92], [1.59, 13.44, 16.95], [1.57, 6.85, 16.94], [3.13, 5.59, 17.89], [3.12, 1.18, 17.89], [3.12, 10.16, 17.81], [1.54, 8.06, 18.71], [1.61, 12.24, 18.76], [1.37, 3.4, 18.26], [0.08, 13.3, 19.73], [6.17, 7.01, 19.73], [1.44, 5.66, 20.34], [1.67, 1.21, 20.28], [6.23, 3.37, 20.68], [0.01, 10.15, 7.27], [4.69, 8.02, 8.17], [4.69, 12.28, 8.17], [6.25, 0.09, 8.71], [6.25, 6.66, 8.71], [4.69, 5.59, 9.74], [4.69, 1.17, 9.73], [4.69, 10.15, 9.87], [3.13, 7.97, 10.66], [3.13, 12.34, 10.66], [3.13, 3.39, 10.6], [4.69, 0.05, 11.56], [4.69, 6.72, 11.56], [6.25, 5.53, 12.45], [6.25, 1.24, 12.45], [6.25, 10.15, 12.42], [4.69, 8.0, 13.33], [4.69, 12.31, 13.33], [4.69, 3.38, 13.33], [6.25, 0.0, 14.24], [6.25, 6.77, 14.24], [4.69, 5.54, 15.14], [4.69, 1.23, 15.14], [4.69, 10.16, 15.14], [3.12, 8.01, 16.0], [3.14, 12.3, 16.0], [3.12, 3.38, 16.03], [4.68, 13.45, 16.94], [4.66, 6.87, 16.95], [6.24, 5.68, 17.79], [0.01, 1.09, 17.79], [0.0, 10.16, 17.84], [4.64, 8.08, 18.75], [4.71, 12.24, 18.71], [4.87, 3.36, 18.24], [3.18, 13.26, 19.85], [3.06, 7.05, 19.85], [4.59, 5.58, 20.27], [4.81, 1.08, 20.35], [3.14, 3.38, 20.0], [1.23, 6.07, 32.97], [3.1, 6.74, 33.05], [3.11, 6.74, 30.89], [1.23, 6.06, 30.88], [1.23, 6.06, 28.79], [3.1, 6.74, 28.79], [3.11, 6.77, 26.7], [1.24, 6.08, 26.73], [1.25, 6.15, 24.57], [3.11, 6.79, 24.61], [3.12, 6.82, 22.38], [1.27, 6.1, 22.55], [2.48, 8.77, 32.97], [4.35, 9.45, 33.05], [4.36, 9.45, 30.89], [2.48, 8.77, 30.88], [2.48, 8.77, 28.79], [4.36, 9.45, 28.79], [4.36, 9.46, 26.68], [2.49, 8.78, 26.72], [2.44, 8.75, 24.49], [4.35, 9.48, 24.55], [4.36, 9.47, 22.48], [2.44, 8.78, 22.49], [4.98, 7.42, 32.97], [0.6, 8.1, 33.05], [0.61, 8.1, 30.89], [4.98, 7.42, 30.88], [4.98, 7.42, 28.79], [0.6, 8.1, 28.79], [0.61, 8.12, 26.69], [4.98, 7.44, 26.73], [5.02, 7.45, 24.54], [0.6, 8.13, 24.65], [0.55, 8.05, 21.9], [5.03, 7.45, 22.61], [1.23, 12.84, 32.97], [3.1, 13.51, 33.05], [3.11, 13.51, 30.89], [1.23, 12.83, 30.88], [1.23, 12.83, 28.79], [3.1, 13.51, 28.79], [3.1, 13.48, 26.7], [1.23, 12.82, 26.72], [1.2, 12.8, 24.55], [3.1, 13.47, 24.61], [3.09, 13.44, 22.36], [1.18, 12.8, 22.62], [3.73, 11.48, 32.97], [5.6, 12.16, 33.05], [5.61, 12.16, 30.89], [3.73, 11.48, 30.88], [3.73, 11.48, 28.79], [5.61, 12.16, 28.79], [5.6, 12.14, 26.69], [3.72, 11.47, 26.72], [3.76, 11.51, 24.5], [5.6, 12.13, 24.64], [5.66, 12.2, 21.95], [3.77, 11.48, 22.49], [6.23, 10.13, 32.97], [1.85, 10.81, 33.05], [1.86, 10.8, 30.89], [6.23, 10.13, 30.88], [6.23, 10.13, 28.79], [1.85, 10.8, 28.79], [1.85, 10.79, 26.68], [6.23, 10.13, 26.72], [6.23, 10.13, 24.49], [1.85, 10.78, 24.55], [1.85, 10.79, 22.49], [6.23, 10.13, 22.41], [2.48, 2.0, 32.97], [4.35, 2.68, 33.05], [4.36, 2.68, 30.89], [2.48, 2.0, 30.88], [2.48, 2.0, 28.79], [4.36, 2.68, 28.79], [4.35, 2.67, 26.7], [2.47, 1.99, 26.73], [2.48, 1.95, 24.62], [4.33, 2.65, 24.67], [4.29, 2.75, 22.53], [2.43, 1.96, 22.67], [4.98, 0.65, 32.97], [0.6, 1.33, 33.05], [0.61, 1.33, 30.89], [4.98, 0.65, 30.88], [4.98, 0.65, 28.79], [0.6, 1.33, 28.79], [0.6, 1.3, 26.71], [4.97, 0.63, 26.73], [4.96, 0.57, 24.56], [0.58, 1.28, 24.68], [0.52, 1.38, 22.63], [4.94, 0.62, 22.55], [3.73, 4.71, 32.97], [5.6, 5.39, 33.05], [5.61, 5.39, 30.89], [3.73, 4.71, 30.88], [3.73, 4.71, 28.79], [5.61, 5.39, 28.79], [5.61, 5.42, 26.71], [3.74, 4.72, 26.73], [3.73, 4.76, 24.63], [5.63, 5.44, 24.69], [5.69, 5.34, 22.63], [3.77, 4.76, 22.68], [6.23, 3.36, 32.97], [1.85, 4.04, 33.05], [1.86, 4.03, 30.89], [6.23, 3.36, 30.88], [6.23, 3.36, 28.79], [1.85, 4.03, 28.79], [1.86, 4.05, 26.7], [6.23, 3.36, 26.73], [6.23, 3.36, 24.71], [1.87, 4.07, 24.67], [1.91, 3.97, 22.53], [6.23, 3.36, 22.85]], "relaxed_positions_A": [[3.13, 10.15, 7.27], [1.56, 8.02, 8.17], [1.56, 12.28, 8.17], [3.13, 0.09, 8.71], [3.13, 6.66, 8.71], [1.56, 5.59, 9.74], [1.56, 1.17, 9.73], [1.56, 10.15, 9.87], [0.0, 7.97, 10.66], [0.0, 12.34, 10.66], [0.0, 3.39, 10.6], [1.56, 0.05, 11.56], [1.56, 6.72, 11.56], [3.13, 5.53, 12.45], [3.13, 1.24, 12.45], [3.12, 10.15, 12.42], [1.56, 8.0, 13.33], [1.56, 12.31, 13.33], [1.56, 3.38, 13.33], [3.13, 0.0, 14.24], [3.13, 6.77, 14.24], [1.56, 5.54, 15.14], [1.56, 1.23, 15.14], [1.56, 10.16, 15.14], [6.24, 8.04, 15.99], [0.01, 12.27, 15.99], [-0.01, 3.38, 15.82], [1.58, 13.42, 16.96], [1.56, 6.87, 16.95], [3.13, 5.58, 17.85], [3.12, 1.18, 17.84], [3.12, 10.15, 17.87], [1.56, 8.07, 18.73], [1.6, 12.23, 18.8], [1.41, 3.4, 18.13], [0.07, 13.31, 19.73], [6.17, 7.0, 19.73], [1.42, 5.63, 20.33], [1.68, 1.27, 20.27], [6.24, 3.37, 20.6], [0.01, 10.15, 7.27], [4.69, 8.02, 8.17], [4.69, 12.28, 8.17], [6.25, 0.09, 8.71], [6.25, 6.66, 8.71], [4.69, 5.59, 9.74], [4.69, 1.17, 9.73], [4.69, 10.15, 9.87], [3.13, 7.97, 10.66], [3.13, 12.34, 10.66], [3.13, 3.39, 10.6], [4.69, 0.05, 11.56], [4.69, 6.72, 11.56], [6.25, 5.53, 12.45], [6.25, 1.24, 12.45], [6.25, 10.15, 12.42], [4.69, 8.0, 13.33], [4.69, 12.31, 13.33], [4.69, 3.38, 13.33], [6.25, 0.0, 14.24], [6.25, 6.77, 14.24], [4.69, 5.54, 15.14], [4.69, 1.23, 15.14], [4.69, 10.16, 15.14], [3.12, 8.03, 16.0], [3.13, 12.28, 16.0], [3.13, 3.38, 15.93], [4.69, 13.44, 16.94], [4.66, 6.89, 16.96], [6.23, 5.68, 17.8], [0.01, 1.09, 17.8], [0.0, 10.15, 17.88], [4.64, 8.08, 18.8], [4.69, 12.23, 18.73], [4.85, 3.36, 18.16], [3.17, 13.31, 19.78], [3.07, 6.99, 19.79], [4.57, 5.5, 20.27], [4.82, 1.12, 20.33], [3.12, 3.38, 19.96], [1.23, 6.07, 33.01], [3.1, 6.75, 33.1], [3.11, 6.75, 30.93], [1.23, 6.07, 30.92], [1.23, 6.07, 28.84], [3.11, 6.75, 28.84], [3.11, 6.78, 26.73], [1.24, 6.09, 26.77], [1.26, 6.17, 24.54], [3.12, 6.8, 24.62], [3.15, 6.83, 22.22], [1.28, 6.13, 22.52], [2.48, 8.78, 33.01], [4.36, 9.46, 33.1], [4.36, 9.45, 30.93], [2.48, 8.78, 30.92], [2.48, 8.78, 28.84], [4.36, 9.45, 28.84], [4.36, 9.47, 26.7], [2.49, 8.79, 26.77], [2.45, 8.76, 24.47], [4.35, 9.49, 24.57], [4.37, 9.49, 22.42], [2.44, 8.79, 22.46], [4.98, 7.42, 33.01], [0.6, 8.1, 33.1], [0.61, 8.1, 30.93], [4.98, 7.42, 30.92], [4.98, 7.42, 28.84], [0.61, 8.1, 28.84], [0.62, 8.12, 26.72], [4.99, 7.45, 26.76], [5.01, 7.49, 24.55], [0.62, 8.13, 24.67], [0.52, 8.04, 21.84], [5.04, 7.49, 22.64], [1.23, 12.84, 33.01], [3.1, 13.52, 33.1], [3.11, 13.52, 30.93], [1.23, 12.84, 30.92], [1.23, 12.84, 28.84], [3.11, 13.52, 28.84], [3.11, 13.48, 26.73], [1.23, 12.82, 26.76], [1.2, 12.78, 24.55], [3.1, 13.46, 24.62], [3.06, 13.43, 22.21], [1.18, 12.77, 22.64], [3.73, 11.49, 33.01], [5.61, 12.16, 33.1], [5.61, 12.16, 30.93], [3.73, 11.49, 30.92], [3.73, 11.48, 28.84], [5.61, 12.16, 28.84], [5.6, 12.14, 26.72], [3.73, 11.47, 26.77], [3.77, 11.51, 24.46], [5.6, 12.13, 24.67], [5.7, 12.22, 21.85], [3.78, 11.48, 22.45], [6.24, 10.13, 33.01], [1.85, 10.81, 33.1], [1.86, 10.81, 30.93], [6.23, 10.13, 30.92], [6.24, 10.13, 28.84], [1.86, 10.81, 28.84], [1.86, 10.79, 26.7], [6.23, 10.13, 26.76], [6.23, 10.13, 24.47], [1.86, 10.78, 24.57], [1.85, 10.77, 22.42], [6.23, 10.13, 22.41], [2.48, 2.01, 33.01], [4.36, 2.69, 33.1], [4.36, 2.68, 30.93], [2.48, 2.01, 30.92], [2.48, 2.01, 28.84], [4.36, 2.68, 28.84], [4.34, 2.66, 26.71], [2.47, 1.99, 26.75], [2.5, 1.9, 24.6], [4.33, 2.62, 24.66], [4.29, 2.75, 22.47], [2.42, 1.93, 22.61], [4.98, 0.65, 33.01], [0.6, 1.33, 33.1], [0.61, 1.33, 30.93], [4.98, 0.65, 30.92], [4.98, 0.65, 28.84], [0.61, 1.33, 28.84], [0.6, 1.29, 26.73], [4.98, 0.63, 26.77], [4.96, 0.55, 24.53], [0.59, 1.27, 24.69], [0.51, 1.39, 22.6], [4.93, 0.59, 22.51], [3.73, 4.72, 33.01], [5.61, 5.39, 33.1], [5.61, 5.39, 30.93], [3.73, 4.72, 30.92], [3.73, 4.71, 28.84], [5.61, 5.39, 28.84], [5.61, 5.43, 26.73], [3.74, 4.73, 26.75], [3.72, 4.82, 24.6], [5.63, 5.45, 24.69], [5.71, 5.33, 22.6], [3.8, 4.79, 22.61], [6.24, 3.36, 33.01], [1.85, 4.04, 33.1], [1.86, 4.04, 30.93], [6.23, 3.36, 30.92], [6.24, 3.36, 28.84], [1.86, 4.04, 28.84], [1.88, 4.06, 26.71], [6.23, 3.36, 26.74], [6.24, 3.36, 24.72], [1.89, 4.1, 24.66], [1.93, 3.98, 22.47], [6.24, 3.36, 22.85]], "largest_force_eV_per_A": 0.068}, "notes_on_the_results": {"warnings": ["The joined cell has rearranged, moving an atom of Ga in Nb₂GaC by 1.5 Å, and another search could end elsewhere."]}, "run_times": ["structure search with the learned potential PET-MAD and D3 (200 atoms): 267 s on 16 vCPUs (AMD EPYC).", "r²SCAN+rVV10 relaxation of a slab in our DFT code, 6 runs (80 to 200 atoms): 73 to 2,626 s each on 16 vCPUs (AMD EPYC, Intel Xeon).", "r²SCAN+rVV10 single point of a slab in our DFT code, 2 runs (200 atoms): 276 to 525 s each on 60 vCPUs (AMD EPYC).", "r²SCAN+rVV10 single point of a slab in our DFT code, 3 runs (80 to 120 atoms): 52 to 307 s each on 16 vCPUs (AMD EPYC, Intel Xeon)."]}